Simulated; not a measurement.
{"formula": "Hf3N4", "space_group": "Fd-3m", "property": "phonon spectrum", "method": {"name": "harmonic phonons by finite displacements in r²SCAN", "program": "The DFT code for the forces and phonopy 4.13 for the interpolation, with our own scripts for the force constants and sums", "known_error": "In our tests of r²SCAN on insulators without moments, the highest optical frequency at Γ, without any longitudinal shift, was typically 1.3% from the measured one (91 crystals) and the entropy at 298 K 1.2% (62), with nine in ten within about 6 and 4%, but one soft polar mode was 30% too low."}, "notes": ["The force constants are from frozen waves at 3 distinct wavevectors, on a superlattice that is at least 12 Å across.", "The LO–TO splitting is from Born charges and ε∞ found by perturbation theory with r²SCAN.", "The sums over the modes are given whether or not the crystal survives to each temperature, and leave out anharmonicity and thermal expansion.", "An instability between the calculated wavevectors could be missed, as could a weak one to a uniform strain.", "The Debye temperature is that of a Debye spectrum with the same mean frequency, and can lie far from the usual one, which rests on the sound waves.", "The dispersion's lines are in the reciprocal axes of the conventional cell, and run from Γ up to the wave that doubles the primitive cell. A point with * is interpolated, which is least sure for the lowest branches, and can make a real mode imaginary. At ζ = 0 the longitudinal modes have their shift for that direction.", "The values leave out spin–orbit coupling.", "The remaining notes are on the crystal's structure and ground state.", "The gap in r²SCAN is typically 20 to 30% too narrow, by our tests."], "caution": "The crystal's structure or ground state is in some doubt; see the notes after the results.", "structure": {"origin_choice": 2, "cell": {"a": 9.042}, "sites": [["Hf", "8a", 0.125, 0.125, 0.125], ["Hf", "16d", 0.5, 0.5, 0.5], ["N", "32e", 0.2577, 0.2577, 0.2577]], "relaxed_in": "r²SCAN", "starting_structure": "a calculated one from the Alexandria database"}, "values": {"has_imaginary_modes": false, "highest_frequency_cm-1": 818, "optical_frequencies_at_gamma_cm-1": [64, 64, 64, 125, 125, 125, 136, 136, 150, 150, 150, 222, 222, 222, 261, 261, 261, 288, 372, 372, 372, 434, 434, 434, 456, 456, 522, 522, 522, 534, 534, 560, 560, 560, 657, 657, 657, 744, 818], "frequencies_at_zone_boundary_cm-1": {"L": [63, 63, 64, 96, 96, 112, 112, 129, 141, 141, 162, 167, 167, 173, 198, 206, 206, 249, 283, 283, 350, 416, 416, 434, 434, 443, 443, 443, 487, 502, 502, 555, 555, 556, 556, 568, 645, 645, 653, 735, 771, 776], "X": [69, 69, 102, 102, 107, 107, 132, 132, 139, 139, 164, 164, 167, 167, 198, 198, 227, 227, 282, 282, 423, 423, 424, 424, 436, 436, 467, 467, 482, 482, 522, 522, 535, 535, 574, 574, 632, 632, 729, 729, 751, 751]}, "dispersion_cm-1": {"(ζ, 0, 0)": {"ζ = 0": [0, 0, 0, 64, 64, 64, 125, 125, 136, 136, 140, 150, 150, 150, 222, 222, 234, 261, 261, 288, 372, 372, 372, 403, 434, 434, 434, 456, 456, 522, 522, 534, 534, 560, 560, 560, 657, 657, 657, 720, 744, 818], "ζ = 1/2*": [58, 58, 78, 78, 81, 102, 125, 126, 139, 139, 143, 143, 148, 168, 220, 220, 225, 263, 278, 278, 378, 378, 403, 437, 437, 438, 448, 454, 457, 501, 522, 523, 523, 564, 564, 569, 648, 648, 682, 727, 743, 801], "ζ = 1": [69, 69, 102, 102, 107, 107, 132, 132, 139, 139, 164, 164, 167, 167, 198, 198, 227, 227, 282, 282, 423, 423, 424, 424, 436, 436, 467, 467, 482, 482, 522, 522, 535, 535, 574, 574, 632, 632, 729, 729, 751, 751]}, "(ζ, ζ, 0)": {"ζ = 0": [0, 0, 0, 64, 64, 64, 125, 125, 136, 136, 140, 150, 150, 150, 222, 222, 234, 261, 261, 288, 372, 372, 372, 403, 434, 434, 434, 456, 456, 522, 522, 534, 534, 560, 560, 560, 657, 657, 657, 720, 744, 818], "ζ = 1/2*": [58, 77, 85, 86, 93, 115, 117, 130, 134, 136, 152, 152, 170, 178, 204, 208, 216, 248, 291, 330, 372, 372, 400, 415, 441, 444, 449, 455, 492, 497, 503, 529, 554, 557, 566, 570, 625, 645, 691, 736, 746, 785], "ζ = 1": [69, 69, 102, 102, 107, 107, 132, 132, 139, 139, 164, 164, 167, 167, 198, 198, 227, 227, 282, 282, 423, 423, 424, 424, 436, 436, 467, 467, 482, 482, 522, 522, 535, 535, 574, 574, 632, 632, 729, 729, 751, 751]}, "(ζ, ζ, ζ)": {"ζ = 0": [0, 0, 0, 64, 64, 64, 125, 125, 136, 136, 140, 150, 150, 150, 222, 222, 234, 261, 261, 288, 372, 372, 372, 403, 434, 434, 434, 456, 456, 522, 522, 534, 534, 560, 560, 560, 657, 657, 657, 720, 744, 818], "ζ = 1/4*": [45, 45, 64, 81, 81, 96, 124, 124, 132, 132, 141, 156, 158, 158, 221, 221, 226, 269, 271, 271, 360, 387, 387, 437, 437, 439, 442, 451, 451, 516, 516, 535, 535, 564, 564, 567, 652, 652, 656, 729, 747, 806], "ζ = 1/2": [63, 63, 64, 96, 96, 112, 112, 129, 141, 141, 162, 167, 167, 173, 198, 206, 206, 249, 283, 283, 350, 416, 416, 434, 434, 443, 443, 443, 487, 502, 502, 555, 555, 556, 556, 568, 645, 645, 653, 735, 771, 776]}}, "density_of_states": {"bin_width_cm-1": 50, "percent_of_modes": [1, 11, 14, 10, 7, 4, 2, 5, 11, 8, 8, 7, 4, 2, 5, 3, 0]}, "mean_frequency_cm-1": 358, "mean_frequency_by_element_cm-1": {"Hf": 151, "N": 512}, "debye_temperature_of_the_mean_frequency_K": 686, "widest_gap_cm-1": 47, "branch_groups": [{"branches": 36, "range_cm-1": [0, 574], "kinetic_energy_percent": {"N": 50, "Hf": 50}}, {"branches": 6, "range_cm-1": [621, 818], "kinetic_energy_percent": {"N": 98}}], "zero_point_energy_meV_per_atom": 66.5, "vibrational_free_energy_meV_per_atom": {"50 K": 66, "100 K": 64, "200 K": 54, "298 K": 36, "600 K": -54, "1000 K": -229}, "vibrational_entropy_J_per_K_mol_atoms": {"50 K": 1.7, "100 K": 5.9, "200 K": 13.9, "298 K": 20.7, "600 K": 35.6, "1000 K": 47.7}, "isochoric_heat_capacity_J_per_K_mol_atoms": {"50 K": 3.8, "100 K": 8.5, "200 K": 15.0, "298 K": 18.9, "600 K": 23.1, "1000 K": 24.2}, "isochoric_specific_heat_at_298_K_J_per_g_K": 0.224, "mean_on_site_force_constant_N_per_m": {"Hf": 310, "N": 233}, "rms_displacement_along_one_axis_at_298_K_Å": {"Hf": 0.058, "N": 0.065}, "rms_displacement_along_one_axis_at_0_K_Å": {"Hf": 0.028, "N": 0.051}}, "ground_state": {"method": "r²SCAN", "program": "dft", "energy_above_hull_meV_per_atom": 17, "magnetic_order": "none"}, "notes_on_the_results": {"notes": ["The optical frequencies at Γ are without the shift of the longitudinal modes, which takes none above the highest.", "The zone's boundary is listed only where a wave doubles the cell. The softest mode there has 97% of its kinetic energy on Hf, and moves the atoms mostly across the wavevector. Hf moves furthest.", "The remaining notes are on the crystal's structure and ground state.", "The crystal lies 17 meV per atom above another structure of this formula, one from OQMD in space group C2/m."]}, "run_times": {"this_property": ["r²SCAN single point (14 atoms, 128 k-points): 10 s on 4 vCPUs (AMD EPYC).", "r²SCAN single point, 14 runs: from 15 s (14 atoms, 128 k-points) to 42 s (28 atoms, 64 k-points) on 16 vCPUs (AMD EPYC), summing to 7.3 min.", "r²SCAN DFPT permittivity and Born charges with their ground state (14 atoms, 5×5×5 k-mesh, further k-points of its own for the field's response): 18 s on 16 vCPUs (AMD EPYC).", "phonopy, phonon spectrum and thermal properties from given force constants (14 atoms): 6 s on 4 vCPUs (Intel Xeon).", "phonopy, phonon density of states from given force constants (14 atoms): 3 s on 4 vCPUs (Intel Xeon).", "phonopy, phonon dispersion from given force constants (14 atoms): 1 s on 4 vCPUs (Intel Xeon).", "Together these used 2.0 vCPU-hours."]}}